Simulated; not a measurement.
{"formula": "InNbO4", "space_group": "Pnc2", "property": "large polarons", "method": {"name": "r²SCAN, by Fröhlich's model and Feynman's solution of it, from the band masses, the Born charges and the vibrations at Γ", "program": "dft", "known_error": "In our tests on six simple semiconductors and halides, the electrons' coupling lay within 20% of the value that follows from measurements in five (listed by Devreese, arXiv:cond-mat/0004497) and was half of it in CuCl (whose measured phonon we took from memory), and holes, edges of d or f bands and compounds of Pb, Bi or Po weren't tested."}, "notes": ["Spin–orbit coupling is left out. Where an edge is made of the levels of In, other than s levels, it can change that carrier's mass severalfold, and the other values change with the mass.", "Masses are in electron masses, at the polar phonons' energy from each band edge, and α is the Fröhlich coupling. The model leaves out short-range forces, which can trap a carrier whatever its α.", "Here k is in the reciprocal vectors of the cell that is given.", "The remaining notes are on the crystal's structure and ground state.", "In a wide-gap oxide of Ti, V, Nb, Ta, Mo or W, the gap in r²SCAN is typically 0 to 15% below the measured edge of absorption, by our tests."], "caution": "Some of these results are doubtful; see the notes after them.", "values": {"electron_frohlich_coupling": null, "electron_polaron_binding_meV": null, "electron_polaron_mass_m_e": null, "hole_frohlich_coupling": 3.29, "hole_polaron_binding_meV": 258, "hole_polaron_mass_m_e": 5.4, "mean_longitudinal_polar_phonon_meV": 75}, "structure": {"cell": {"a": 5.2, "b": 4.831, "c": 5.808}, "sites": [["In", "2a", 0, 0, 0], ["Nb", "2b", 0.5, 0, 0.3729], ["O", "4c", 0.1947, 0.2097, 0.2873], ["O", "4c", 0.3434, 0.7424, 0.5695]], "relaxed_in": "r²SCAN", "starting_structure": "a guess, made by putting other elements into a known structure and scaling its cell"}, "ground_state": {"method": "r²SCAN", "program": "dft", "energy_above_hull_meV_per_atom": 24, "magnetic_order": "none"}, "notes_on_the_results": {"notes": ["ε∞ is 4.82 and ε₀ is 19.2, and 1/ε∞ − 1/ε₀, as a mean over directions, is 0.154. The longitudinal polar modes that screen most lie between 34 and 100 meV.", "Electrons, at a point near k = (0.18, 0.24, 0): the conductivity mass is 2.2, and α uses ⟨√m⟩² = 2.5. Summed over the polar modes, α is 3.35, and with a mean phonon of 75 meV the length √(ħ/2mω) is 4.5 Å. The polaron is bound by 265 meV, and its mass is 5.6. With the band's anisotropy, the coupling is taken to add to the polaron's mass as α = 3.96 would in a round band. By direction and band, the masses run from about 1.2 to 5.1 or more, so one mass stands for them only roughly. So heavy a carrier, with so short a length, may really be a small polaron, which this model doesn't describe. None of these numbers for the electrons counts as a value, since in r²SCAN another valley at a point near k = (0, 0, 0.29), or a flat stretch of the band, lies within 0.05 eV of their edge, and the model leaves that out.", "Holes, at a point near k = (0.23, 0, 0): the conductivity mass is 2.0, and α uses ⟨√m⟩² = 2.4. Summed over the polar modes, α is 3.29, and with a mean phonon of 75 meV the length √(ħ/2mω) is 4.6 Å. The polaron is bound by 258 meV, and its mass is 5.4. With the band's anisotropy, the coupling is taken to add to the polaron's mass as α = 4.16 would in a round band. By direction and band, the masses run from about 1.1 to 8.3 or more, so one mass stands for them only roughly. So heavy a carrier, with so short a length, may really be a small polaron, which this model doesn't describe.", "The remaining notes are on the crystal's structure and ground state.", "The crystal lies 24 meV per atom above another structure of this formula, a measured one (COD 1524100) in space group P2/c."]}, "run_times": {"this_property": ["r²SCAN DFPT Γ-point phonons, permittivity and Born charges with their ground state (12 atoms, 72 k-points, further k-points of its own for the field's response): 25 s on 16 vCPUs (AMD EPYC).", "r²SCAN single point with band energies (12 atoms, 72 k-points, bands at 393 k-points): 14 s on 16 vCPUs (AMD EPYC).", "r²SCAN single point with band energies, 6 runs (12 atoms, 72 k-points): from 8 s (bands at 1 k-point) to 22 s (bands at 99 k-points) on 4 vCPUs (AMD EPYC), summing to 67 s.", "Together these used 15 vCPU-minutes."]}}